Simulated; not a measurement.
{"formula": "C12H8F3N3O", "space_group": "P-1", "property": "electric field gradients and quadrupole couplings", "method": {"name": "r²SCAN+rVV10", "program": "dft", "known_error": "In our tests on 74 crystals, 83 quadrupole couplings of various elements lay typically 10% from the measured ones, and within 25% four times in five, though small ones can be far off."}, "notes": ["The gradients are for atoms at rest. Vzz is the tensor's principal value of largest size. A coupling is the size of eQVzz/h, for the isotope's tabulated quadrupole moment Q (Stone, IAEA, INDC(NDS)-0833, 2021). A site's number counts its element's sites in the structure's order.", "Our tests had no ²H, and no ¹⁴N in a molecule. Where water or a CH₃, NH₃ or NH₄ group turns, a measured coupling is an average, and can be far smaller.", "The remaining notes are on the crystal's structure and ground state.", "In a crystal of molecules, the gap in r²SCAN+rVV10 was typically 35 to 45% narrower than by G₀W₀ in our tests."], "structure": {"cell": {"a": 5.845, "b": 7.312, "c": 13.097, "alpha": 79.22, "beta": 86.43, "gamma": 68.96}, "sites": [["C", "2i", 0.0092, 0.01, 0.2089], ["C", "2i", 0.0216, 0.5259, 0.2248], ["C", "2i", 0.0795, 0.908, 0.3089], ["C", "2i", 0.0984, 0.1164, 0.6187], ["C", "2i", 0.1771, 0.5928, 0.6396], ["C", "2i", 0.1789, 0.7047, 0.5319], ["C", "2i", 0.1964, 0.3938, 0.8324], ["C", "2i", 0.2366, 0.9092, 0.8198], ["C", "2i", 0.3078, 0.8117, 0.9296], ["C", "2i", 0.346, 0.0326, 0.6476], ["C", "2i", 0.3945, 0.5117, 0.6968], ["C", "2i", 0.4142, 0.93, 0.7472], ["H", "2i", 0.1485, 0.0224, 0.1525], ["H", "2i", 0.18, 0.2534, 0.4754], ["H", "2i", 0.1887, 0.544, 0.1916], ["H", "2i", 0.2016, 0.3136, 0.9112], ["H", "2i", 0.2706, 0.8436, 0.3301], ["H", "2i", 0.3935, 0.1357, 0.2319], ["H", "2i", 0.4835, 0.051, 0.5914], ["H", "2i", 0.4394, 0.4704, 0.3374], ["O", "2i", 0.3664, 0.7287, 0.4953], ["N", "2i", 0.0316, 0.4261, 0.3215], ["N", "2i", 0.0416, 0.2244, 0.5181], ["N", "2i", 0.405, 0.4117, 0.7936], ["F", "2i", 0.1655, 0.7087, 0.9731], ["F", "2i", 0.2865, 0.9479, 0.9908], ["F", "2i", 0.4579, 0.3137, 0.0614]], "relaxed_in": "r²SCAN+rVV10", "starting_structure": "a measured one from the Crystallography Open Database"}, "values": {"sites": {"C1": {"Vzz_1e21_V_per_m2": 3.13, "asymmetry": 0.1}, "C2": {"Vzz_1e21_V_per_m2": 3.18, "asymmetry": 0.68}, "C3": {"Vzz_1e21_V_per_m2": 2.65, "asymmetry": 0.4}, "C4": {"Vzz_1e21_V_per_m2": -3.17, "asymmetry": 0.2}, "C5": {"Vzz_1e21_V_per_m2": 2.27, "asymmetry": 0.63}, "C6": {"Vzz_1e21_V_per_m2": 3.11, "asymmetry": 0.65}, "C7": {"Vzz_1e21_V_per_m2": 3.49, "asymmetry": 0.53}, "C8": {"Vzz_1e21_V_per_m2": -1.74, "asymmetry": 0.59}, "C9": {"Vzz_1e21_V_per_m2": -4.16, "asymmetry": 0.01}, "C10": {"Vzz_1e21_V_per_m2": 2.51, "asymmetry": 0.27}, "C11": {"Vzz_1e21_V_per_m2": 3.49, "asymmetry": 0.55}, "C12": {"Vzz_1e21_V_per_m2": 3.08, "asymmetry": 0.12}, "H1": {"Vzz_1e21_V_per_m2": 2.87, "asymmetry": 0.07, "isotope": "2H", "quadrupole_coupling_size_MHz": 0.198, "highest_NQR_line_MHz": 0.152}, "H2": {"Vzz_1e21_V_per_m2": 3.34, "asymmetry": 0.17, "isotope": "2H", "quadrupole_coupling_size_MHz": 0.231, "highest_NQR_line_MHz": 0.183}, "H3": {"Vzz_1e21_V_per_m2": 2.68, "asymmetry": 0.08, "isotope": "2H", "quadrupole_coupling_size_MHz": 0.185, "highest_NQR_line_MHz": 0.142}, "H4": {"Vzz_1e21_V_per_m2": 2.8, "asymmetry": 0.06, "isotope": "2H", "quadrupole_coupling_size_MHz": 0.193, "highest_NQR_line_MHz": 0.148}, "H5": {"Vzz_1e21_V_per_m2": 2.91, "asymmetry": 0.05, "isotope": "2H", "quadrupole_coupling_size_MHz": 0.201, "highest_NQR_line_MHz": 0.153}, "H6": {"Vzz_1e21_V_per_m2": 2.89, "asymmetry": 0.06, "isotope": "2H", "quadrupole_coupling_size_MHz": 0.199, "highest_NQR_line_MHz": 0.152}, "H7": {"Vzz_1e21_V_per_m2": 2.78, "asymmetry": 0.09, "isotope": "2H", "quadrupole_coupling_size_MHz": 0.192, "highest_NQR_line_MHz": 0.149}, "H8": {"Vzz_1e21_V_per_m2": 2.73, "asymmetry": 0.06, "isotope": "2H", "quadrupole_coupling_size_MHz": 0.189, "highest_NQR_line_MHz": 0.144}, "O": {"Vzz_1e21_V_per_m2": -15.6, "asymmetry": 0.17, "isotope": "17O", "quadrupole_coupling_size_MHz": 9.65, "highest_NQR_line_MHz": 2.88}, "N1": {"Vzz_1e21_V_per_m2": -10.1, "asymmetry": 0.45, "Vzz_axis": "at 58° to its shortest bond (to C)", "isotope": "14N", "quadrupole_coupling_size_MHz": 4.98, "highest_NQR_line_MHz": 4.3}, "N2": {"Vzz_1e21_V_per_m2": -6.74, "asymmetry": 0.34, "Vzz_axis": "at 89° to the line to its nearest atom, an H", "isotope": "14N", "quadrupole_coupling_size_MHz": 3.33, "highest_NQR_line_MHz": 2.78}, "N3": {"Vzz_1e21_V_per_m2": -10.6, "asymmetry": 0.48, "Vzz_axis": "at 58° to its shortest bond (to C)", "isotope": "14N", "quadrupole_coupling_size_MHz": 5.25, "highest_NQR_line_MHz": 4.57}, "F1": {"Vzz_1e21_V_per_m2": 27.4, "asymmetry": 0.04}, "F2": {"Vzz_1e21_V_per_m2": 27.2, "asymmetry": 0.05}, "F3": {"Vzz_1e21_V_per_m2": 27.2, "asymmetry": 0.05}}}, "ground_state": {"method": "r²SCAN+rVV10", "program": "dft", "energy_above_hull_meV_per_atom": 288, "magnetic_order": "none"}, "notes_on_the_results": {"notes": ["By Löwdin's projections, N1's p orbital along the axis of Vzz holds 1.62 electrons, and the two across it 1.13 each on average; N2's p orbital along the axis of Vzz holds 1.58 electrons, and the two across it 1.24 each on average; N3's p orbital along the axis of Vzz holds 1.63 electrons, and the two across it 1.11 each on average. These counts move charge from anions to cations, so they compare only between sites with like neighbours, and to about 0.03 electron. In our tests such counts followed large changes of a gradient, but not always those of about 10%.", "The remaining notes are on the crystal's structure and ground state.", "Its volume ends 5% smaller than in the measured structure from which it began. The calculation leaves out thermal and zero-point expansion."]}, "run_times": {"this_property": ["r²SCAN+rVV10 single point with electric field gradients (54 atoms, 96 k-points): 20 s on 16 vCPUs (AMD EPYC).", "r²SCAN+rVV10 single point (54 atoms, 96 k-points): 58 s on 16 vCPUs (Intel Xeon).", "Together these used 21 vCPU-minutes."]}}